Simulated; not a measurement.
{"formula": "Ti3NiPd2", "space_group": "Cmmm", "property": "orbital make-up of the electronic states", "method": {"name": "r²SCAN, with Löwdin's projections of the states", "program": "our DFT code", "known_error": "In our tests on 61 crystals, our DFT code and VASP agreed within 0.05 eV on a centre and 1 point on a share nine times in ten, but another choice of orbitals often changes a share by 10 to 60% of itself, and typically moves a centre by 0.1 eV, or by 0.3 for an early metal's d and 0.7 for a metal's p."}, "notes": ["Our DFT code projects the states on free atoms' orbitals, made orthogonal by Löwdin's method, and our own script averages over energy, so counts and shares are approximate.", "A shell's centre is the mean energy of the middle 80% of its filled states, over all its element's atoms, and its marks are the means around their 10% and 90% points. Its count includes its share of the bonds, so a formally empty shell has one too.", "Energies are from the Fermi level, and states are counted down to −12 eV, or −17 for Ti 3d. A shell may have gaps between its marks, so its centre is a mean and needn't be a level. Weight in a distant band can pull a mark far out, and the centre too.", "Densities of states are of both spins, and are converged to about 5%, except beside narrow peaks and in dips. Those at the Fermi level are averaged over about 0.1 eV, so beside a steep edge they take in its tail.", "The rest of the states lies in shells that aren't named, such as most elements' outer s, or in no orbital, as between the atoms. Most metals' empty p shells aren't projected on, so their neighbours' counts and shares take in part of that weight.", "The remaining notes are on the crystal's structure and ground state.", "r²SCAN can give a metal moments that are too large, or that the real one lacks, and can choose the wrong order."], "caution": "The crystal's structure or ground state is in some doubt; see the notes after the results.", "values": {"filled_shells": {"Ti 3d": {"electrons_per_atom": 2.9, "centre_eV": -1.85, "lower_mark_eV": -4.6, "upper_mark_eV": -0.2}, "Ni 3d": {"electrons_per_atom": 8.8, "centre_eV": -2.26, "lower_mark_eV": -3.3, "upper_mark_eV": -1.2}, "Pd 4d": {"electrons_per_atom": 9.2, "centre_eV": -3.93, "lower_mark_eV": -5.1, "upper_mark_eV": -2.3}}, "states_at_the_fermi_level_per_eV_per_atom": 0.96, "mean_states_per_eV_per_atom_in_ranges_from_the_fermi_level": {"−1.5 to 0 eV": 0.84, "−0.3 to 0 eV": 0.96, "0 to 0.3 eV": 0.92, "0 to 1.5 eV": 1.06}, "shares_at_the_fermi_level_percent": {"Ti 3d": 65, "Ni 3d": 13, "Pd 4d": 9, "the rest": 13}, "states_at_the_fermi_level_per_eV_per_atom_of_its_element": {"Ti 3d": 1.25, "Ni 3d": 0.75, "Pd 4d": 0.27}}, "structure": {"cell": {"a": 3.966, "b": 11.933, "c": 7.48}, "sites": [["Ti", "4k", 0, 0, 0.2451], ["Ti", "8n", 0, 0.3299, 0.236], ["Ni", "4i", 0, 0.1677, 0], ["Pd", "2b", 0.5, 0, 0], ["Pd", "2c", 0.5, 0, 0.5], ["Pd", "4j", 0, 0.1669, 0.5]], "relaxed_in": "r²SCAN", "starting_structure": "a calculated one from the Alexandria database"}, "ground_state": {"method": "r²SCAN", "program": "our DFT code", "energy_above_hull_meV_per_atom": 50, "magnetic_order": "antiferromagnetic", "kind_of_order_is_decided_in_this_method": false}, "notes_on_the_results": {"notes": ["Within 1.5 eV of the Fermi level the density of states, per eV and atom and averaged over about 0.1 eV, is highest (1.28) at +1.10 eV. Within 1.5 eV of the Fermi level it is lowest (0.68) at −1.40 eV.", "The remaining notes are on the crystal's structure and ground state.", "The magnetic order is undecided, since the lowest states are too close to rank with confidence."]}, "run_times": {"this_property": ["Our DFT code, r²SCAN single point with density of states (12 atoms, 500 k-points, 2,916-point k-mesh for the density of states, spin-polarised): 3.2 min on 16 vCPUs (AMD EPYC)."]}}